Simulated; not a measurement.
{"formula": "YAg2In", "space_group": "Fm-3m", "property": "surface energy and work function", "of": {"face": "(1 1 1)", "terminations": ["half a plane of Ag, with In at 1.00 Å beneath it as cut", "half a plane of Ag, with Y at 1.00 Å beneath it as cut"]}, "method": {"name": "r²SCAN on a slab", "program": "dft", "known_error": "In our r²SCAN tests, work functions were 0.2 eV too low on average and up to 0.7 (37 faces of 16 crystals), and five elements' mean surface energies within 21% of measurement; compounds' are untested."}, "notes": ["The surface stress is rough: in our test on one face of a metal, it went from 0.8 to 1.9 N/m with the mesh and the thickness.", "The cut leaves half of one plane on each side, and a face that ends in a whole plane can have very different values.", "The cut breaks 14.3 Ag–Ag (3.48 Å), 14.3 Ag–In (3.01 Å), 14.3 Y–Ag (3.01 Å) and 14.3 Y–In (3.48 Å) bonds per nm², for the two new faces together.", "The slab's two sides differ, so its energy and stress are their means, and any pair of numbers is in the order of the terminations.", "The slab is bare and stoichiometric. A learned potential (PET-OMat) chose its cut and starting positions, from which r²SCAN relaxed it, with its middle held. A reconstruction may have been missed, and no other thickness was tried."], "values": {"mean_surface_energy_J_per_m2": 1.21, "work_function_eV": [4.12, 3.42], "mean_tensile_surface_stress_averaged_over_directions_N_per_m": 1.4, "outer_atoms_move_out_from_slab_middle_A": [{"Ag": -0.22}, {"Ag": -0.4}]}, "structure": {"cell": {"a": 6.952}, "sites": [["Y", "4a", 0, 0, 0], ["Ag", "8c", 0.25, 0.25, 0.25], ["In", "4b", 0.5, 0.5, 0.5]], "relaxed_in": "r²SCAN", "starting_structure": "a measured one from the Crystallography Open Database", "slab": {"atoms": 32, "thickness_A": 16.1, "surface_cell": {"a": 4.92, "b": 8.51, "gamma": 90.0}}}, "ground_state": {"method": "r²SCAN", "program": "dft", "energy_above_hull_meV_per_atom": 0, "magnetic_order": "none"}, "notes_on_the_results": {"notes": ["Another cut of this face gives 1.16 J/m², as the mean of its two sides.", "Another cut of this face gives 1.27 J/m²."]}, "run_times": {"this_property": ["The learned potential PET-OMat, first guess at the structure, which DFT may not use (4 atoms): 11 s on 4 vCPUs (AMD EPYC).", "The learned potential PET-OMat, screening and relaxations of candidate slabs, 3 runs (at most 112 atoms): from 51 s (1 face) to 74 s (8 faces) on 16 vCPUs, summing to 2.9 min.", "r²SCAN relaxation in a fixed cell, 6 runs (cell with vacuum): from 17 s (16 atoms, 64 k-points, 4 steps) to 93 s (32 atoms, 40 k-points, 6 steps) on 16 vCPUs (AMD EPYC), summing to 4.6 min.", "r²SCAN single point, 8 runs: from 17 s (16 atoms, 121 k-points, cell with vacuum) to 82 s (32 atoms, 77 k-points, cell with vacuum) on 16 vCPUs (AMD EPYC), summing to 5.2 min.", "r²SCAN single point, 3 runs (4 atoms): from 16 s (2,299 k-points) to 27 s (2,376 k-points) on 4 vCPUs (AMD EPYC), summing to 69 s.", "Together these used 3.5 vCPU-hours.", "These runs were for 6 cuts of its faces together."]}}